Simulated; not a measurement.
{"formula": "ZrTi2Cu", "space_group": "Immm", "property": "electric field gradients and quadrupole couplings", "method": {"name": "r²SCAN", "program": "dft", "known_error": "In our tests on 74 crystals, none a known magnet or with a U, 83 quadrupole couplings lay typically 10% from the measured ones, but small ones can be far off, and in four salts with nearly degenerate d orbitals Fe's Mössbauer splittings were mostly 1.6 to 3 times too large."}, "notes": ["The gradients are for atoms at rest. Vzz is the tensor's principal value of largest size. A coupling is the size of eQVzz/h, for the isotope's tabulated quadrupole moment Q (Stone, IAEA, INDC(NDS)-0833, 2021).", "The gradients are those of the magnetic state, whose order, uneven filling of the orbitals or slight distortion can give a site a gradient or an asymmetry that the structure's symmetry forbids. Where it makes a site's atoms differ, the largest is given. An NQR line leaves out the hyperfine field of that order, which would split it.", "The remaining notes are on the crystal's structure and ground state.", "r²SCAN can give a metal moments that are too large, or that the real one lacks, and can choose the wrong order."], "caution": "Some of these results are doubtful; see the notes after them.", "values": {"sites": {"Zr": {"Vzz_1e21_V_per_m2": -4.8, "asymmetry": 0.21, "isotope": "91Zr", "quadrupole_coupling_size_MHz": 20.4, "highest_NQR_line_MHz": 6.08}, "Ti": {"Vzz_1e21_V_per_m2": -1.97, "asymmetry": 0.67, "isotope": "49Ti", "quadrupole_coupling_size_MHz": 11.8, "highest_NQR_line_MHz": 2.4}, "Cu": {"Vzz_1e21_V_per_m2": 1.08, "asymmetry": 0.97, "isotope": "63Cu", "quadrupole_coupling_size_MHz": 5.73, "highest_NQR_line_MHz": 3.28}}}, "structure": {"cell": {"a": 3.206, "b": 4.524, "c": 9.621}, "sites": [["Zr", "2a", 0, 0, 0], ["Ti", "4j", 0.5, 0, 0.2721], ["Cu", "2c", 0.5, 0.5, 0]], "relaxed_in": "r²SCAN", "starting_structure": "a calculated one from the Alexandria database"}, "ground_state": {"method": "r²SCAN", "program": "dft", "energy_above_hull_meV_per_atom": 97, "magnetic_order": "ferromagnetic", "kind_of_order_is_decided_in_this_method": null}, "notes_on_the_results": {"notes": ["By Löwdin's projections, Cu's d orbitals hold 9.65 electrons, and dxy + dx²−y² − (dxz + dyz)/2 − dz² is 0.00, with z along the axis of Vzz. These counts move charge from anions to cations, so they compare only between sites with like neighbours, and to about 0.03 electron. A positive imbalance makes Vzz more positive, but uneven p orbitals, which aren't counted, often outweigh it.", "At Zr and Ti, a coarser mesh of k-points may change the gradient by up to a quarter, or by 0.04 × 10²¹ V/m² where it is small.", "Where the asymmetry is near 1, Vzz's sign and axis say little.", "The remaining notes are on the crystal's structure and ground state.", "Another kind of magnetic order may lie about as low."]}, "run_times": {"this_property": ["r²SCAN single point with electric field gradients, 2 runs (4 atoms, spin-polarised): 3.6 min (6,000 k-points) and 26 min (15,552 k-points) on 4 vCPUs (Intel Xeon).", "r²SCAN single point (4 atoms, 3,456 k-points, spin-polarised): 2.4 min on 4 vCPUs (Intel Xeon).", "Together these used 2.2 vCPU-hours."]}}